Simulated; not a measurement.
{"material": "amorphous Ti₄₂Bi₃₃Nb₂₅ oxide", "family": "optical oxide films and glasses", "design": {"base": "Ti", "second": "Bi", "second_percent": 33, "third": "Nb", "third_percent": 25, "fourth": null, "fourth_percent": 0}, "nominal_atomic_percent": {"Bi": 11.15, "Nb": 8.45, "O": 66.22, "Ti": 14.19}, "method": "The learned potential PET-MAD-S 1.6 cooled 6 melts of about 102 atoms (starting temperature 3500 to 4100 K) at 77 to 90 K/ps, with its pressure corrected to DFT's, to 45% of their starting temperature, and then to 300 K in a few ps. r²SCAN+rVV10 then relaxed each glass's atoms and volume at 0 K. Springs kept the hot anions from pairing. So fast a quench leaves more disorder than a real glass has, and the composition may really crystallise or unmix. VASP then calculated the cells in r²SCAN+rVV10 at one k-point, without spin. A cell counts as relaxed if no force is over 0.15 eV/Å. A learned potential proposes how the ions follow a strain or a field, and directions in which it slides are pinned. That can leave one cell's modulus a fifth too high. The moduli are Voigt's averages, an upper bound. Neighbours are counted within 1.32 times the cation's usual distance to its three nearest anions, and their means are over the cations. The mean bond length averages each kind of bond's median. The formation energy is from the elements' crystals and molecules, whose runs had their own cutoff and k-meshes, with no correction. The electrons' responses are plain r²SCAN's. ε∞ and the Born charges are from our DFT code, by perturbation theory on a 3×3×3 mesh, and the ions' part of κ from its r²SCAN+rVV10 forces at one k-point. For the charges and the ions' part, our DFT code first relaxed each cell's atoms and volume again, in r²SCAN+rVV10. ε∞, the other values and any relaxed structure shown are of the cells as VASP had relaxed them. The spectrum is VASP's, of independent electrons on a 2×2×2 mesh, with the empty bands raised by HSE06's shift. Tauc's line is fitted where α is 30,000 to 200,000 per cm, and no gap is given where it ends well below the cells' lowest transitions. The index is at 633 nm, from our DFT code's ε∞, with that spectrum's dispersion.", "check_against_measurements": {"summary": "Against measurements on dense films and bulk glasses of oxides and oxynitrides, this method's mean error, and its root-mean-square error in a change, were: density 1% low and 5% (45 cases); Young's modulus 18% low and 21% (29 cases); index 1% high and 3% (34 cases); dielectric constant κ 3% low and 37% (76 cases); Tauc gap 13% low and 23% (31 cases, and 1 with no value). Over amorphous materials of all sorts, they were 1% high and 2% for 50 bond lengths, and 1% high and 13% for 53 coordination numbers. No formation energy or thermal conductivity was compared. Those cases had ε∞, the Born charges and the forces from VASP, so the index and κ with our DFT code's haven't been compared with measurements.", "properties": {"density": {"bar": "met", "least_change_taken_as_resolved": "12%"}, "Young's modulus": {"bar": "missed, with an error in a change of 21% (23% among films), against a bar of 11% and 64% for predicting no change", "least_change_taken_as_resolved": "26%"}, "refractive index": {"bar": "missed, with an error in a change of 4.1% among films, against a bar of 3.5% and 19% for predicting no change", "least_change_taken_as_resolved": "7%"}, "dielectric constant κ": {"bar": "missed, with an error in a change of 37% (45% among films), against a bar of 15% and 90% for predicting no change", "least_change_taken_as_resolved": "57%"}, "Tauc gap": {"bar": "missed, with an error in a change of 23%, against a bar of 9% and 39% for predicting no change", "least_change_taken_as_resolved": "26%"}, "mean bond length": {"bar": "missed, with an error in a change of 2.7% among films, against a bar of 2% and 22% for predicting no change", "least_change_taken_as_resolved": "4%"}, "mean coordination number": {"bar": "missed, with an error in a change of 13% (15% among films), against a bar of 10% and 69% for predicting no change", "least_change_taken_as_resolved": "17%"}}}, "density_g_per_cm3": {"mean": 5.966, "standard_error": 0.08, "cells": 6}, "youngs_modulus_gpa": {"mean": 80.435, "standard_error": 6.332, "cells": 6}, "refractive_index": {"mean": 2.374, "standard_error": 0.023, "cells": 4}, "static_dielectric_constant": {"mean": 31.211, "standard_error": 2.196, "cells": 4}, "tauc_gap_ev": {"mean": 3.736, "standard_error": 0.061, "cells": 4}, "mean_coordination": {"mean": 5.743, "standard_error": 0.053, "cells": 6}, "mean_bond_length_angstrom": {"mean": 2.083, "standard_error": 0.006, "cells": 6}, "formation_energy_ev_per_atom": {"mean": -2.643, "standard_error": 0.006, "cells": 6}, "reuss_lower_bound_on_youngs_modulus_gpa": 69.786, "neighbours": {"Bi": {"O": {"number": 5.985, "median_distance_angstrom": 2.339}}, "Nb": {"O": {"number": 5.865, "median_distance_angstrom": 1.983}}, "O": {"Bi": {"number": 1.007, "median_distance_angstrom": 2.339}, "Nb": {"number": 0.755, "median_distance_angstrom": 1.983}, "Ti": {"number": 1.166, "median_distance_angstrom": 1.927}}, "Ti": {"O": {"number": 5.477, "median_distance_angstrom": 1.927}}}, "spectrum": {"note": "Near and below the gap it includes the defect states that so fast a quench leaves.", "photon_energy_ev": [2.7, 3.2, 3.7, 4.2, 4.7, 5.2, 5.7, 6.2, 6.7], "epsilon_2": [0.0, 0.0, 0.041, 0.702, 2.61, 5.13, 6.648, 6.848, 6.773]}, "notes_on_the_results": {"remarks": ["HSE06's highest filled and lowest empty levels at Γ, which may be a defect's, lie 3.64, 3.85, 3.73, 3.59 eV apart in the cells. It puts the six levels on each side of the gap 0.97 eV further apart, on average, than r²SCAN does.", "Tauc's line is fitted to the cells' mean r²SCAN spectrum of independent electrons, raised by that much, where α is 30,000 to 200,000 cm⁻¹. α first reaches 10,000 cm⁻¹ at 3.90 eV and 100,000 cm⁻¹ at 4.40 eV.", "The cells' own indices are 2.396, 2.362, 2.316, 2.421, and those cells' mean density is 5.878 g/cm³."]}, "run_times": ["r²SCAN response to a field in our DFT code, 8 runs (101 to 103 atoms): 33 to 51 s each on one H100.", "r²SCAN+rVV10 relaxation in our DFT code, 4 runs (101 to 103 atoms): 62 to 433 s each on 8 vCPUs (AMD EPYC, Intel Xeon).", "r²SCAN+rVV10 force constants in our DFT code, along moves proposed by the learned potential PET-MAD-S 1.6, 4 runs (101 to 103 atoms): 146 to 208 s each on 8 vCPUs (AMD EPYC)."]}